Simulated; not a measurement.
{"formula": "KCeInSe3", "space_group": "P2_1/m", "property": "electric field gradients and quadrupole couplings", "method": {"name": "r²SCAN+rVV10", "program": "dft", "known_error": "In our tests on 74 crystals, none a known magnet or with a U, 83 quadrupole couplings lay typically 10% from the measured ones, but small ones can be far off, and in four salts with nearly degenerate d orbitals Fe's Mössbauer splittings were mostly 1.6 to 3 times too large."}, "notes": ["The gradients are for atoms at rest. Vzz is the tensor's principal value of largest size. A coupling is the size of eQVzz/h, for the isotope's tabulated quadrupole moment Q (Stone, IAEA, INDC(NDS)-0833, 2021). A site's number counts its element's sites in the structure's order.", "Spin–orbit coupling is left out, which can move the gradients at and beside Ce and In. In our tests it moved some heavy elements' by next to nothing, and Bi's in Bi₂Se₃ by over half.", "The gradients are those of the magnetic state, whose order, uneven filling of the orbitals or slight distortion can give a site a gradient or an asymmetry that the structure's symmetry forbids. Where it makes a site's atoms differ, the largest is given. An NQR line leaves out the hyperfine field of that order, which would split it.", "The remaining notes are on the crystal's structure and ground state.", "r²SCAN leaves the 4f electron of trivalent Ce at the Fermi level, which can make an insulator a metal. A partly filled 4f shell has several states in r²SCAN, and a calculation can end in one that is up to 0.1 eV per atom above the lowest.", "r²SCAN+rVV10 can give a metal moments that are too large, or that the real one lacks, and can choose the wrong order."], "caution": "Some of these results are doubtful; see the notes after them.", "structure": {"cell": {"a": 9.269, "b": 4.114, "c": 9.781, "beta": 99.48}, "sites": [["K", "2e", 0.166, 0.25, 0.2027], ["Ce", "2e", 0.6406, 0.25, 0.164], ["In", "2e", 0.1226, 0.25, 0.5579], ["Se", "2e", 0.1284, 0.25, 0.835], ["Se", "2e", 0.5814, 0.25, 0.8595], ["Se", "2e", 0.6864, 0.25, 0.4655]], "relaxed_in": "r²SCAN+rVV10", "starting_structure": "a calculated one from the Alexandria database"}, "values": {"sites": {"K": {"Vzz_1e21_V_per_m2": -1.52, "asymmetry": 0.9, "isotope": "39K", "quadrupole_coupling_size_MHz": 2.22, "highest_NQR_line_MHz": 1.25}, "Ce": {"Vzz_1e21_V_per_m2": null}, "In": {"Vzz_1e21_V_per_m2": -6.0, "asymmetry": 0.8, "Vzz_axis": "at 67° to its shortest bond (to Se)", "isotope": "115In", "quadrupole_coupling_size_MHz": 112, "highest_NQR_line_MHz": 17.7}, "Se1": {"Vzz_1e21_V_per_m2": 16.7, "asymmetry": 0.18}, "Se2": {"Vzz_1e21_V_per_m2": 1.8, "asymmetry": 0.68}, "Se3": {"Vzz_1e21_V_per_m2": 17.8, "asymmetry": 0.93}}}, "ground_state": {"method": "r²SCAN+rVV10", "program": "dft", "energy_above_hull_meV_per_atom": 103, "magnetic_order": "ferromagnetic", "kind_of_order_is_decided_in_this_method": false}, "notes_on_the_results": {"notes": ["In 10²¹ V/m², Vzz comes out as −2.34 (asymmetry 0.31) at Ce. That isn't given as a value, since the f shell may be partly filled, and this calculation can't be relied on for which of its orbitals are filled.", "By Löwdin's projections, In's p orbital along the axis of Vzz holds 0.65 electrons, and the two across it 0.53 each on average. These counts move charge from anions to cations, so they compare only between sites with like neighbours, and to about 0.03 electron. In our tests an imbalance of under 0.2 electron followed the gradient poorly.", "At K, Se1, Se2 and Se3, a coarser mesh of k-points may change the gradient by up to a quarter, or by 0.04 × 10²¹ V/m² where it is small.", "Where the asymmetry is near 1, Vzz's sign and axis say little.", "The remaining notes are on the crystal's structure and ground state.", "The magnetic order is undecided, since the lowest states are too close to rank with confidence."]}, "run_times": {"this_property": ["r²SCAN+rVV10 single point with electric field gradients, 2 runs (12 atoms, spin-polarised): 3.1 min (240 k-points) and 6.1 min (528 k-points) on 16 vCPUs (Intel Xeon).", "r²SCAN+rVV10 single point (12 atoms, 240 k-points, spin-polarised): 3.1 min on 16 vCPUs (Intel Xeon).", "Together these used 3.3 vCPU-hours."]}}